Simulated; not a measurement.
{"formula": "TiSe2", "space_group": "P6_3mc", "property": "band gap", "method": {"name": "HSE06, without phonons or spin–orbit coupling", "program": "dft", "known_error": "In our tests HSE06 closed several narrow gaps, of up to 0.3 eV, and an optical one of 0.75 eV. A zero can also be false where the real crystal has a lower symmetry."}, "notes": ["The calculation keeps the crystal's symmetry, so it could miss a gap that needs orbitals or charges to order, or atoms to pair."], "caution": "The crystal's structure or ground state is in some doubt; see the notes after the results.", "structure": {"cell": {"a": 3.542, "c": 12.391}, "sites": [["Ti", "2b", "1/3", "2/3", 0], ["Se", "2a", 0, 0, 0.1232], ["Se", "2b", "1/3", "2/3", 0.3775]], "relaxed_in": "r²SCAN+rVV10", "starting_structure": "a calculated one from the Open Quantum Materials Database"}, "values": {"band_gap_eV": 0.0}, "measured": ["Measured on TiSe2 (P-3m1): band gap 0.07 eV.", "Measured on TiSe2 (1T, normal state (1x1x1), P-3m1): band gap 0.08 eV (300 K, ARPES)."], "ground_state": {"method": "r²SCAN+rVV10", "program": "dft", "energy_above_hull_meV_per_atom": 6, "band_gap_eV": 0.0, "magnetic_order": "none"}, "notes_on_the_results": {"notes": ["The bands touch, cross or nearly do, so any gap is under 0.05 eV.", "The band edges aren't followed once the gap has closed, so how far the bands overlap or have crossed is unknown.", "The remaining notes are on the crystal's structure and ground state.", "The crystal lies 6 meV per atom above another structure of this formula, in space group P-3m1."]}, "run_times": {"this_property": ["HSE06 single point with band energies (6 atoms, 192 k-points, bands at 3 k-points): 25 s on 16 vCPUs (Intel Xeon).", "HSE06 single point (6 atoms, 192 k-points): 15 s on 16 vCPUs (AMD EPYC).", "Together these used 11 vCPU-minutes."]}}